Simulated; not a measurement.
{"formula": "Sr2AuGe", "space_group": "P4/mmm", "property": "Bader charges", "method": {"name": "r²SCAN, with Bader's analysis of the density", "program": "our DFT code", "known_error": "In our tests on over 100 crystals, our DFT code's and VASP's mean charges of an element differed by 0.01 e in the median, and by about 0.3 e at most, in perchlorates, where our DFT code's match a calculation with all the electrons."}, "notes": ["A Bader charge is not an oxidation state: in a salt it's usually smaller, and in an alloy it also counts how the atoms share the space.", "Our own script averages the atoms' charges, and gives any maximum of the density on a bond between two like atoms of a non-metal or metalloid to those atoms.", "Electrons between the atoms, as in an electride, count as an atom's unless the density has a maximum there.", "The values leave out spin–orbit coupling."], "values": {"mean_charges_e": {"Sr": 1.36, "Au": -1.21, "Ge": -1.5}, "mean_basin_volumes_Å3": {"Sr": 19.7, "Au": 35.3, "Ge": 37.1}}, "structure": {"cell": {"a": 5.526, "c": 3.66}, "sites": [["Sr", "2e", 0, 0.5, 0.5], ["Au", "1a", 0, 0, 0], ["Ge", "1c", 0.5, 0.5, 0]], "relaxed_in": "r²SCAN", "starting_structure": "a calculated one from the Alexandria database"}, "ground_state": {"method": "r²SCAN", "program": "our DFT code", "energy_above_hull_meV_per_atom": 106, "magnetic_order": "none"}, "run_times": {"this_property": ["Our DFT code, r²SCAN single point with Bader charges (4 atoms, 1,944 k-points): 32 s on 4 vCPUs (Intel Xeon)."]}}